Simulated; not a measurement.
{"formula": "Ti2NbSe6", "space_group": "C2/m", "property": "one free layer's structure and bands, and the energy to peel it off the crystal", "method": {"name": "r²SCAN+rVV10", "program": "dft", "known_error": "In our tests its exfoliation energies lay within the wide scatter of measurements for three crystals and 35% under the one measurement for a fourth, and of gapless layers only graphene has been compared, whose work function it put 0.3 eV too low."}, "notes": ["The layer's values leave out spin–orbit coupling.", "The shortest contact between the crystal's layers is Se–Se.", "The layer was relaxed with about 14 Å of vacuum between its images, keeping its symmetry, and wasn't tested for distortions or unstable vibrations. Its cell is converged to about 0.3% by its stress, with any steps made between relaxations in fixed cells.", "The space group and the ground state are the bulk crystal's, as are the sizes of the errors in the later notes, though their warnings about the method hold for the layer too."], "caution": "Some of these results are doubtful; see the notes after them.", "values": {"exfoliation_energy_meV_per_Å2": 20.2, "exfoliation_energy_meV_per_atom": 72, "exfoliation_energy_from_a_better_stacking_meV_per_Å2": 22.8, "layer_band_gap_eV": 0.0, "layer_states_at_fermi_level_per_eV_per_atom": 0.39, "layer_work_function_eV": 5.28, "layer_magnetic_order": "none", "layer_thickness_between_outermost_nuclei_Å": 3.19, "layer_strain_when_freed_percent": 0.0, "layer_spacing_in_the_crystal_Å": 6.33, "shortest_contact_between_layers_Å": 3.75}, "structure": {"free_layer": {"layer_group_in_its_standard_setting": "c2/m11", "cell": {"a": 3.519, "b": 9.316, "gamma": 100.89}, "columns": ["element", "x", "y", "height_Å"], "atoms": [["Ti", 0.3326, 0.6653, -0.005], ["Ti", 0.6674, 0.3347, 0.005], ["Nb", 0.0, 0.0, 0.0], ["Se", 0.5575, 0.1149, -1.596], ["Se", 0.8876, 0.7752, -1.568], ["Se", 0.2219, 0.4438, -1.538], ["Se", 0.7781, 0.5562, 1.538], ["Se", 0.1124, 0.2248, 1.568], ["Se", 0.4425, 0.8851, 1.596]], "relaxed_in": "r²SCAN+rVV10"}, "bulk_crystal": {"cell": {"a": 16.137, "b": 3.519, "c": 7.571, "beta": 108.48}, "sites": [["Ti", "4i", 0.3326, 0, 0.666], ["Nb", "2a", 0, 0, 0], ["Se", "4i", 0.1684, 0, 0.0891], ["Se", "4i", 0.1669, 0, 0.5767], ["Se", "4i", 0.4998, 0, 0.7474]], "relaxed_in": "r²SCAN+rVV10", "starting_structure": "a calculated one from the Alexandria database"}}, "ground_state": {"method": "r²SCAN+rVV10", "program": "dft", "energy_above_hull_meV_per_atom": 29, "magnetic_order": "none"}, "notes_on_the_results": {"notes": ["By an estimate from runs of rigid layers, the crystal would gain 2.6 meV/Å² by sliding its layers to another stacking."]}, "run_times": {"this_property": ["r²SCAN+rVV10 single point, 12 runs (9 atoms): from 11 s (96 k-points, cell with vacuum) to 38 s (1,056 k-points) on 16 vCPUs (AMD EPYC), summing to 5.5 min.", "r²SCAN+rVV10 relaxation in a fixed cell, 3 runs (9 atoms, 96 k-points, cell with vacuum, 4 steps): 18 to 19 s each on 16 vCPUs (AMD EPYC), summing to 56 s.", "r²SCAN+rVV10 single point with band energies (9 atoms, 96 k-points, bands at 114 k-points, cell with vacuum): 16 s on 16 vCPUs (AMD EPYC).", "Together these used 1.8 vCPU-hours."]}}